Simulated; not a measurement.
{"formula": "RhPt4Cu7", "space_group": "P-3m1", "property": "magnetocrystalline anisotropy and orbital moments", "method": {"name": "r²SCAN with spin–orbit coupling, in the projected form, by second variation, summed by tetrahedra", "program": "dft", "known_error": "On 20 ferromagnetic metals in our tests, given their measured structures and orders, it had the measured easy direction for 16 and the anisotropy constant within a factor of two for 10, but another order can reverse its sign. r²SCAN has no unique form for spins that can tilt. On 60 random magnets with small cells, in the DFT code but with smearing, older PAW data and coarser k-meshes, the spin–orbit part in its multicollinear form, which we trust less, differed from the projected form's by a median of 21%, and had the other sign for 6. In the projected form, second variation came within 10% of self-consistent runs for 56 of the 58 of those that had both."}, "notes": ["With so heavy an element, second variation can be a third off a self-consistent result.", "The anisotropy is for 0 K, and includes the dipolar energy. We haven't tested the orbital moments against measurements.", "The remaining notes are on the crystal's structure and ground state.", "The magnetic orders were compared without spin–orbit coupling, which is strong on Rh, and can change which is lowest."], "caution": "The crystal's structure or ground state is in some doubt; see the notes after the results.", "structure": {"cell": {"a": 2.687, "c": 25.324}, "sites": [["Rh", "1a", 0, 0, 0], ["Pt", "2d", "1/3", "2/3", 0.1678], ["Pt", "2d", "1/3", "2/3", 0.4152], ["Cu", "1b", 0, 0, 0.5], ["Cu", "2c", 0, 0, 0.253], ["Cu", "2d", "1/3", "2/3", 0.6701], ["Cu", "2d", "1/3", "2/3", 0.9175]], "relaxed_in": "r²SCAN", "starting_structure": "a calculated one from the Alexandria database"}, "values": {"anisotropy_constant_MJ_per_m3": -0.35, "anisotropy_energy_meV_per_magnetic_atom": -0.34, "easy_plane_at_right_angles_to": "c", "direction_is_clear_of_the_k_point_error": true, "orbital_moments_μB": {"spins along c": {"Rh": 0.022}, "spins along a": {"Rh": 0.05}}}, "ground_state": {"method": "r²SCAN", "program": "dft", "energy_above_hull_meV_per_atom": 53, "magnetic_order": "ferromagnetic", "kind_of_order_is_decided_in_this_method": false}, "notes_on_the_results": {"notes": ["Spin–orbit coupling is added to the collinear state by second variation. In r²SCAN the spin moments within atomic spheres are Rh 0.31 μB.", "The spins lie in the plane at right angles to c. Along c they cost 0.342 meV per magnetic atom more, so K = −0.346 MJ/m³, to within about 0.053 from the k-points and how they are summed.", "In meV per magnetic atom, the energy along a less that along c is made of −0.321 from spin–orbit coupling in second variation with smearing, −0.019 from removing the smearing and −0.002 from the dipolar fields between the atoms (without a sample's shape). Half the change in each element's spin–orbit energy is Rh −0.380, Pt +0.047, Cu +0.012. That splits what two elements cause together equally between them, and would add up to the first part if second order were exact.", "Orbital moments are means over a site's atoms, projected on orthogonalised (Löwdin) atomic orbitals, in second variation, and positive where parallel to the atom's spin.", "The dipolar part is summed over the spin density of the run without spin–orbit coupling. It leaves out each atom's field on itself, taking an atom to be all the points that lie nearest to it.", "In its projected form, r²SCAN sees the spin density only along the direction that is being tested, so a tilt of the spins away from that direction has no exchange field.", "The moments in this calculation differ from the ground state's by up to 0.15 μB, so it may be in another electronic state, with another anisotropy.", "The finest k-mesh has 3,136 points. The directions' energies are summed on it by tetrahedra, which have no smearing but converge more slowly with the k-mesh. The density, the spin and orbital moments and the elements' shares have a Gaussian smearing of 0.1 eV. The PAW data and the cutoff, of 627 eV, are the defaults of the DFT code.", "The remaining notes are on the crystal's structure and ground state.", "The magnetic order is undecided, since the lowest states are too close to rank with confidence. DFT often gives a metal weak moments that the real one lacks, so this one's may not be real."]}, "run_times": {"this_property": ["r²SCAN single point, 2 runs (12 atoms, 392 k-points, spin-polarised): 24 to 27 s each on 8 vCPUs (Intel Xeon).", "NumPy and SciPy, dipolar sum over the spin density: 4 s on 8 vCPUs (Intel Xeon).", "r²SCAN single point with force-theorem magnetic anisotropy, 4 runs (12 atoms, 392 k-points, spin-polarised): from 66 s to 3.2 min (3,136-point k-mesh for the non-self-consistent bands) on 8 vCPUs (Intel Xeon), summing to 8.4 min.", "Together these used 75 vCPU-minutes."]}}